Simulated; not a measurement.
{"subject": "Si₃Ge with P on 4.17% of the Si sites (1.5×10²¹ cm⁻³)", "series": ["Dopants on 4.17% of the Si sites of Si₃Ge (1.5×10²¹ cm⁻³)", "P on Si in Si₃Ge"], "host": {"name": "Si₃Ge", "space_group": "P-4m2", "conventional_vectors_ang": {"a": [0.0, -3.886, 0.0], "b": [3.886, 0.0, 0.0], "c": [0.0, 0.0, 5.493]}, "about": "Its lattice was relaxed beforehand in our DFT code, with r²SCAN. It's an ordered model of an alloy whose real crystals are usually disordered.", "conduction_edge_at": "M", "valence_edge_at": "Γ"}, "cell": {"about": "One neutral dopant in a periodic cell with the undoped lattice, so the dopants form an ordered array, all of them substitutional, with no pairs, clusters or compensating defects. It doesn't show whether so much can be dissolved, or how much of it would be active in a real sample. In particular, one neutral dopant can't form a negative DX centre by taking another's electron.", "formula": "Ge8Si23P", "nearest_dopants_apart_ang": 9.5, "vectors_ang": [[0.0, 7.771, 5.493], [7.771, 0.0, -5.493], [0.0, 7.771, -5.493]]}, "structure": {"method": "r²SCAN in VASP 6.6.1 (our patched build), on a k-mesh of 3×3×3, through Γ, with our own optimiser. PBEsol first relaxed 12 starts with no symmetry in a cell of 64 atoms: the dopant on each of the 2 distinct sites, and on the best one or two, with its neighbours moved out or in, with a bond broken in either of two ways, and shaken. r²SCAN then relaxed the lowest few there, each with the symmetry that it nearly had, and the best once more with no symmetry and a bond stretched. The lowest, and up to three others that might be lower at this concentration, were then relaxed in this cell. A form with less symmetry is taken only if it's lower by about 0.03 eV. In r²SCAN, a dopant whose valence differs from the replaced atom's began with a moment, and unless one is given lost it, or was lower without it. A hybrid's own relaxation, which wasn't run, might trap a carrier that this leaves free.", "site": "Si 1c, beside 4 Si", "point_group": "-42m", "keeps_the_site's_symmetry": true, "dopant's_move_ang": 0.0, "bonds_ang": ["Si 2.349", "Si 2.349", "Si 2.349", "Si 2.349"], "the_replaced_atom's_bonds_ang": ["Si 2.362", "Si 2.362", "Si 2.362", "Si 2.362"], "atoms_near_the_dopant_ang": ["P 0.000 0.000 0.000", "Si -1.934 0.000 -1.334", "Si 0.000 -1.934 1.334", "Si 0.000 1.934 1.334", "Si 1.934 0.000 -1.334", "Ge -1.927 -1.950 -2.739", "Ge 1.950 1.927 2.740", "Ge -1.927 1.950 -2.739", "Ge 1.927 -1.950 -2.739", "Ge -1.950 -1.927 2.740", "Ge 1.927 1.950 -2.740", "Ge -1.950 1.927 2.740", "Ge 1.950 -1.927 2.740", "Si 0.000 3.878 -0.016", "Si 3.878 0.000 0.016", "Si 0.000 -3.878 -0.016", "Si -3.878 0.000 0.016"], "other_forms": [{"energy_over_it_eV": 0.01, "site": "Si 2g, beside 2 Si and 2 Ge", "point_group": "mm2", "keeps_the_site's_symmetry": true, "dopant's_move_ang": 0.01, "bonds_ang": ["Si 2.342", "Si 2.342", "Ge 2.421", "Ge 2.421"]}], "notes": ["Another site or form lies close, and the other methods might prefer it."]}, "lattice_strain": {"method": "r²SCAN in VASP 6.6.1 (our patched build): the doped cell's stress, less the undoped cell's and corrected for the plane waves' cutoff and the forces left on its atoms, over the host's stiffness. This is the strain that would free the cell, to first order, averaged over the dopant's orientations. It includes the free carriers' own effect. The bands below are at the undoped lattice, and the gap's further change is the undoped host's under this strain, in r²SCAN.", "known_error": "Against measured lattices, for 17 dopants in Si, Ge, diamond, GaAs, GaSb and two oxides, the median error in the strain over the dopants' density was 0.25 Å³, or 9%, with every sign right, which passed our check. In those oxides, Nb's in SrTiO₃ was 1% too large, and Sn's in In₂O₃ 37% too small. It has no layered host. ", "mean_linear_strain_percent": -0.261, "by_axis_percent": {"across c": -0.242, "along c": -0.298}, "linear_strain_over_the_dopants'_density_ang3": -1.73, "gap's_further_change_eV": -0.013}, "bands": {"method": "Each method is a self-consistent run in VASP 6.6.1 (our patched build) on the structure above, with a Gaussian smearing of 0.08 eV and no spin–orbit coupling. Our own script unfolds its orbitals by projecting them on the host's Bloch states. A doped cell's band edge is where most of the weight of the host's edge state has gone, so the dopant's own states may lie in the gap beyond it. Where the dopant splits degenerate states, an edge or valley is the mean of those that fold onto one k-point of the cell. Changes are from the same cell with no dopant, and an edge's own shift is against the mean potential at the cores of the host's atoms beyond the dopant's neighbours. A share on an atom is that of the weight within all the atoms' spheres. Carriers count as free where over half of their orbital (or 35%, if that gives a whole number of them) lies on the host's few states nearest the edge, or nearly all on its nearest dozen, and the edge itself holds some. Two filled orbitals that share one such state evenly count as one. The plane waves reach 330 eV, with the PAW files Ge_GW, P_GW and Si_GW. The undoped host's Fermi surface for that many carriers comes from fine k-meshes of its primitive cell, in the same method, at 0 K, and gives the rigid bands' values. The unfolded band's shift and slope at 4 pairs of k-points then give the values with the dopant, and those with the same carriers in a uniform background in its place. Those points lie away from the array's Bragg planes, on HSE06's surface for the nearest of 0.5, 1, 2 or 3 carriers in the cell. An ordered array also slows an orbital just by mixing in the host's states that it folds nearby, as a random alloy wouldn't. So the slope is divided by that which the same mixture of up to 14 of the nearest would have in the rigid bands. The Fermi level and the edges keep the array's repulsion between those states, except among nearly level ones, whose mean is taken. The optical mass is ne²/ε₀ωp², with ωp unscreened, so a measured plasma edge lies lower by about √ε∞. It has no enhancement by phonons. None of these functionals has the carriers' dynamical screening, which narrows a real doped crystal's gap, and only the hybrid has part of their exchange.", "known_error": "The masses missed our check against measured plasma energies: for 10 pairs of host and dopant, HSE06's median error was 32%, and the meta-GGAs' 19 to 34%. In HSE06, Mo in In₂O₃ got no mass, and counts as a miss. P in Ge was within 1%, Sn in In₂O₃ about 10% too light, C in GaAs 45% too heavy, and Nb in SrTiO₃ 65% too light. Two labs' masses for Al in ZnO themselves differ by a factor of 1.8. The rise of the absorption edge, or of the Fermi level over the valence edge, missed our check: for 10 donors in oxides and GaN, HSE06's was always above the measured one, by a median of 0.24 eV, or 82%, and the meta-GGAs' by 0.23 to 0.29 eV. It had the right order in 39 of the 41 pairs of one lab's samples that differ by over 0.05 eV. The gap's narrowing by carriers missed our check: for Si in β-Ga₂O₃ and Zn in GaAs, HSE06 gave only about 12% of that inferred from measurements, and the meta-GGAs about 5%. In our tests on F in ZnO and Al in Si, a cutoff of 620 eV with finer grids moved the meta-GGAs' change of gap, Fermi level and mass by at most 1%. For Al in 54 atoms of Si, a finer k-mesh moved HSE06's by 3%, 1% and under 1%. The array's shape matters. For 147 dopants in two shapes of cell, scaled to one concentration, r²SCAN's change of gap differed by a median of 0.012 eV (28% of it), and for one in ten by over 0.04 eV, or more than its own size. Between two shapes of cell, for 120 donors and acceptors in r²SCAN, the dopant's effect on the Fermi level differed by a median of 0.006 eV (2% of its depth), and for one in ten by over 0.04 eV (9%). Its effect on the mass differed by under 4% of the mass for nine in ten. ", "HSE06, a screened hybrid": {"k_mesh": "2×2×2, shifted off Γ", "spin": "It was run without spin.", "outcome": "Each dopant gives 1 free electron to the host's conduction band, or 1.5×10²¹ cm⁻³.", "undoped_gap_eV": 0.905, "gap_change_eV": 0.015, "conduction_edge": {"shift_eV": -0.083, "weight_kept_percent": 100, "on_the_dopant_percent": 2.0}, "valence_edge": {"shift_eV": -0.098, "weight_kept_percent": 98, "on_the_dopant_percent": 2.5}, "next_valleys": [{"band": "conduction", "at": "0.33 of the way from Γ to Z", "from_the_edge_when_undoped_eV": 0.18, "change_eV": -0.051}], "free_electrons": {"with_the_dopant": {"fermi_level_above_the_conduction_edge_eV": 0.518, "fermi_level_above_the_valence_edge_eV": 1.438, "optical_mass_in_electron_masses": 0.453, "unscreened_plasma_energy_eV": 2.14}, "undoped_in_a_uniform_background": {"gap_change_eV": -0.058, "fermi_level_above_the_conduction_edge_eV": 0.549, "optical_mass_in_electron_masses": 0.437, "unscreened_plasma_energy_eV": 2.18}, "undoped_with_rigid_bands": {"fermi_level_above_the_conduction_edge_eV": 0.54, "optical_mass_in_electron_masses": 0.445, "optical_mass_by_axis": {"across c": 0.434, "along c": 0.469}, "unscreened_plasma_energy_eV": 2.16, "states_at_the_fermi_level_per_eV_cm3": 6.8e+21}}, "band_at_the_fermi_surface": {"slope_over_the_undoped_band's": 0.98, "at_each_pair_of_k_points": [0.89, 1.01, 0.99, 0.99], "with_only_the_seven_nearest_put_down_to_the_array": 0.98, "with_the_array's_own_slowing": 0.96, "weight_kept_percent": 96, "on_the_dopant_percent": 5.0, "mostly_in_its_shell": "d", "on_the_replaced_atom_when_undoped_percent": 2.1}}, "r²SCAN, a meta-GGA": {"k_mesh": "6×6×6, shifted off Γ", "spin": "It was run without spin.", "outcome": "Each dopant gives 1 free electron to the host's conduction band, or 1.5×10²¹ cm⁻³.", "undoped_gap_eV": 0.553, "gap_change_eV": 0.057, "conduction_edge": {"shift_eV": -0.045, "weight_kept_percent": 100, "on_the_dopant_percent": 2.1}, "valence_edge": {"shift_eV": -0.101, "weight_kept_percent": 98, "on_the_dopant_percent": 2.5}, "next_valleys": [{"band": "conduction", "at": "0.33 of the way from Γ to Z", "from_the_edge_when_undoped_eV": 0.189, "change_eV": -0.056}], "free_electrons": {"with_the_dopant": {"fermi_level_above_the_conduction_edge_eV": 0.503, "fermi_level_above_the_valence_edge_eV": 1.113, "optical_mass_in_electron_masses": 0.476, "unscreened_plasma_energy_eV": 2.09}, "undoped_in_a_uniform_background": {"gap_change_eV": -0.006, "fermi_level_above_the_conduction_edge_eV": 0.534, "optical_mass_in_electron_masses": 0.459, "unscreened_plasma_energy_eV": 2.13}, "undoped_with_rigid_bands": {"fermi_level_above_the_conduction_edge_eV": 0.539, "optical_mass_in_electron_masses": 0.459, "optical_mass_by_axis": {"across c": 0.445, "along c": 0.491}, "unscreened_plasma_energy_eV": 2.13, "states_at_the_fermi_level_per_eV_cm3": 7e+21}, "rigid_bands'_change_with_spin_orbit_coupling": {"fermi_level's_depth_eV": 0.0, "optical_mass_percent": 0}}, "band_at_the_fermi_surface": {"slope_over_the_undoped_band's": 0.97, "at_each_pair_of_k_points": [0.86, 0.99, 0.98, 0.98], "with_only_the_seven_nearest_put_down_to_the_array": 0.96, "with_the_array's_own_slowing": 0.94, "weight_kept_percent": 96, "on_the_dopant_percent": 5.1, "mostly_in_its_shell": "d", "on_the_replaced_atom_when_undoped_percent": 2.1}}, "TASK, a meta-GGA made for band gaps": {"k_mesh": "6×6×6, shifted off Γ", "spin": "It was run without spin.", "outcome": "Each dopant gives 1 free electron to the host's conduction band, or 1.5×10²¹ cm⁻³.", "undoped_gap_eV": 0.756, "gap_change_eV": 0.034, "conduction_edge": {"shift_eV": -0.078, "weight_kept_percent": 100, "on_the_dopant_percent": 2.2}, "valence_edge": {"shift_eV": -0.113, "weight_kept_percent": 98, "on_the_dopant_percent": 2.6}, "next_valleys": [{"band": "conduction", "at": "0.33 of the way from Γ to Z", "from_the_edge_when_undoped_eV": 0.254, "change_eV": -0.05}], "free_electrons": {"with_the_dopant": {"fermi_level_above_the_conduction_edge_eV": 0.59, "fermi_level_above_the_valence_edge_eV": 1.381, "optical_mass_in_electron_masses": 0.462, "unscreened_plasma_energy_eV": 2.12}, "undoped_in_a_uniform_background": {"gap_change_eV": -0.044, "fermi_level_above_the_conduction_edge_eV": 0.622, "optical_mass_in_electron_masses": 0.449, "unscreened_plasma_energy_eV": 2.15}, "undoped_with_rigid_bands": {"fermi_level_above_the_conduction_edge_eV": 0.611, "optical_mass_in_electron_masses": 0.452, "optical_mass_by_axis": {"across c": 0.436, "along c": 0.487}, "unscreened_plasma_energy_eV": 2.14, "states_at_the_fermi_level_per_eV_cm3": 6.1e+21}}, "band_at_the_fermi_surface": {"slope_over_the_undoped_band's": 0.98, "at_each_pair_of_k_points": [0.91, 1.0, 0.99, 0.99], "with_only_the_seven_nearest_put_down_to_the_array": 0.97, "with_the_array's_own_slowing": 0.96, "weight_kept_percent": 97, "on_the_dopant_percent": 4.8, "mostly_in_its_shell": "d", "on_the_replaced_atom_when_undoped_percent": 2.0}}, "LAK, a meta-GGA made for gaps and bonding": {"k_mesh": "6×6×6, shifted off Γ", "spin": "It was run without spin.", "outcome": "Each dopant gives 1 free electron to the host's conduction band, or 1.5×10²¹ cm⁻³.", "undoped_gap_eV": 0.929, "gap_change_eV": 0.058, "conduction_edge": {"shift_eV": -0.045, "weight_kept_percent": 100, "on_the_dopant_percent": 2.2}, "valence_edge": {"shift_eV": -0.103, "weight_kept_percent": 98, "on_the_dopant_percent": 2.3}, "next_valleys": [{"band": "conduction", "at": "0.33 of the way from Γ to Z", "from_the_edge_when_undoped_eV": 0.156, "change_eV": -0.065}], "free_electrons": {"with_the_dopant": {"fermi_level_above_the_conduction_edge_eV": 0.458, "fermi_level_above_the_valence_edge_eV": 1.445, "optical_mass_in_electron_masses": 0.491, "unscreened_plasma_energy_eV": 2.06}, "undoped_in_a_uniform_background": {"gap_change_eV": 0.001, "fermi_level_above_the_conduction_edge_eV": 0.492, "optical_mass_in_electron_masses": 0.472, "unscreened_plasma_energy_eV": 2.1}, "undoped_with_rigid_bands": {"fermi_level_above_the_conduction_edge_eV": 0.499, "optical_mass_in_electron_masses": 0.472, "optical_mass_by_axis": {"across c": 0.455, "along c": 0.507}, "unscreened_plasma_energy_eV": 2.1, "states_at_the_fermi_level_per_eV_cm3": 7.3e+21}}, "band_at_the_fermi_surface": {"slope_over_the_undoped_band's": 0.96, "at_each_pair_of_k_points": [0.84, 0.99, 0.98, 0.98], "with_only_the_seven_nearest_put_down_to_the_array": 0.95, "with_the_array's_own_slowing": 0.93, "weight_kept_percent": 95, "on_the_dopant_percent": 5.6, "mostly_in_its_shell": "d", "on_the_replaced_atom_when_undoped_percent": 2.2}}, "agreement": "The methods agree on the number of free carriers. At the undoped lattice the gap widens in HSE06, r²SCAN, TASK and LAK. Against the rigid bands', the optical mass changes by no more than 8% in HSE06, r²SCAN, TASK and LAK."}, "run_times": ["PBEsol relaxation of a doped cell in VASP, 12 runs (64 atoms): 214 to 489 s each on 8 vCPUs (AMD EPYC, Intel Xeon).", "r²SCAN relaxation of a doped cell in VASP (64 atoms): 371 s on 16 vCPUs (Intel Xeon).", "r²SCAN relaxation of a doped cell in VASP, 2 runs (64 atoms): 568 to 993 s each on 32 vCPUs (AMD EPYC, Intel Xeon).", "r²SCAN relaxation of a doped cell in VASP, 2 runs (32 atoms): 164 to 196 s each on 8 vCPUs (Intel Xeon).", "r²SCAN bands of the doped cell in VASP (32 atoms): 341 s on 16 vCPUs (AMD EPYC).", "r²SCAN stress of the doped cell in VASP (32 atoms): 759 s on 8 vCPUs (AMD EPYC).", "r²SCAN stress of the undoped cell in VASP (32 atoms): 697 s on 8 vCPUs (AMD EPYC).", "r²SCAN bands of the undoped cell in VASP (32 atoms): 266 s on 16 vCPUs (AMD EPYC).", "r²SCAN bands of the undoped cell with carriers in a uniform background in VASP (32 atoms): 327 s on 16 vCPUs (AMD EPYC).", "TASK bands of the doped cell in VASP (32 atoms): 450 s on 16 vCPUs (AMD EPYC).", "TASK bands of the undoped cell in VASP (32 atoms): 283 s on 16 vCPUs (Intel Xeon).", "TASK bands of the undoped cell with carriers in a uniform background in VASP (32 atoms): 297 s on 16 vCPUs (AMD EPYC).", "LAK bands of the doped cell in VASP (32 atoms): 257 s on 16 vCPUs (Intel Xeon).", "LAK bands of the undoped cell in VASP (32 atoms): 211 s on 16 vCPUs (Intel Xeon).", "LAK bands of the undoped cell with carriers in a uniform background in VASP (32 atoms): 517 s on 16 vCPUs (Intel Xeon).", "HSE06 bands of the doped cell in VASP (32 atoms): 841 s on 16 vCPUs (AMD EPYC).", "HSE06 bands of the undoped cell in VASP (32 atoms): 631 s on 16 vCPUs (AMD EPYC).", "HSE06 bands of the undoped cell with carriers in a uniform background in VASP (32 atoms): 541 s on 16 vCPUs (Intel Xeon)."]}